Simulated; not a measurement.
{"formula": "Ni2Pd6Zn", "space_group": "Fmmm", "property": "magnetocrystalline anisotropy and orbital moments", "method": {"name": "r²SCAN with spin–orbit coupling, in the projected form, by second variation, summed by tetrahedra", "program": "dft", "known_error": "On 20 ferromagnetic metals in our tests, given their measured structures and orders, it had the measured easy direction for 16 and the anisotropy constant within a factor of two for 10, but another order can reverse its sign. r²SCAN has no unique form for spins that can tilt. On 60 random magnets with small cells, in the DFT code but with smearing, older PAW data and coarser k-meshes, the spin–orbit part in its multicollinear form, which we trust less, differed from the projected form's by a median of 21%, and had the other sign for 6. In the projected form, second variation came within 10% of self-consistent runs for 56 of the 58 of those that had both."}, "notes": ["The anisotropy is for 0 K, and includes the dipolar energy. We haven't tested the orbital moments against measurements.", "An element's sites are numbered as they come in the structure.", "The remaining notes are on the crystal's structure and ground state.", "r²SCAN can give a metal moments that are too large, or that the real one lacks, and can choose the wrong order."], "caution": "Some of these results are doubtful; see the notes after them.", "structure": {"cell": {"a": 3.914, "b": 10.796, "c": 11.789}, "sites": [["Ni", "8i", 0, 0, 0.3314], ["Pd", "8h", 0, 0.3433, 0], ["Pd", "16m", 0, 0.1568, 0.1672], ["Zn", "4a", 0, 0, 0]], "relaxed_in": "r²SCAN", "starting_structure": "a calculated one from the Alexandria database"}, "values": {"anisotropy_constant_MJ_per_m3": 0.098, "anisotropy_energy_meV_per_magnetic_atom": 0.038, "easy_axis": "c", "hard_axis": "b", "direction_is_clear_of_the_k_point_error": false, "spin_magnetisation_T": 0.31, "orbital_moments_μB": {"spins along c": {"Ni": 0.085, "Pd1": 0.014, "Pd2": 0.026}, "spins along a": {"Ni": 0.084, "Pd1": 0.021, "Pd2": 0.023}}}, "ground_state": {"method": "r²SCAN", "program": "dft", "energy_above_hull_meV_per_atom": 21, "magnetic_order": "ferromagnetic"}, "notes_on_the_results": {"notes": ["Spin–orbit coupling is added to the collinear state by second variation. In r²SCAN the spin moments within atomic spheres are Ni 1.06, Pd1 0.20, Pd2 0.24 μB.", "The easiest direction comes out as c. Spins along a cost 0.0383 meV per magnetic atom more, and along b, the hardest, 0.0539. The barrier between the first two is K = 0.098 MJ/m³, to within about 0.074 from the k-points and how they are summed. K is too near its error, so which direction is easier isn't settled.", "In meV per magnetic atom, the energy along a less that along c is made of −0.0175 from spin–orbit coupling in second variation with smearing, +0.0576 from removing the smearing and −0.0018 from the dipolar fields between the atoms (without a sample's shape). Half the change in each element's spin–orbit energy is Ni +0.0205, Pd −0.0483, Zn −0.0009. That splits what two elements cause together equally between them, and would add up to the first part if second order were exact. Here the shares add up to −0.0287, which is far from it, so they are at best a rough guide to which element causes the anisotropy.", "Orbital moments are means over a site's atoms, projected on orthogonalised (Löwdin) atomic orbitals, in second variation, and positive where parallel to the atom's spin.", "The anisotropy field 2|K|/M would be 0.81 T and the hardness 1.15, but no field, magnetic hardness or energy product is given as a value, since K's sign isn't settled.", "The dipolar part is summed over the spin density of the run without spin–orbit coupling. It leaves out each atom's field on itself, taking an atom to be all the points that lie nearest to it.", "In its projected form, r²SCAN sees the spin density only along the direction that is being tested, so a tilt of the spins away from that direction has no exchange field.", "By the DFT code's own check, second variation's spin–orbit part may be off even in sign, through terms of higher order in the coupling or too coarse a k-mesh.", "By the DFT code's own check, the state without spin–orbit coupling may be unstable. No lower one was sought, and it could have another anisotropy.", "The finest k-mesh has 10,125 points. The directions' energies are summed on it by tetrahedra, which have no smearing but converge more slowly with the k-mesh. The density, the spin and orbital moments and the elements' shares have a Gaussian smearing of 0.1 eV. The PAW data and the cutoff, of 528 eV, are the defaults of the DFT code."]}, "run_times": {"this_property": ["r²SCAN single point (9 atoms, 375 k-points, spin-polarised): 84 s on 4 vCPUs (Intel Xeon).", "NumPy and SciPy, dipolar sum over the spin density: 11 s on 4 vCPUs (Intel Xeon).", "r²SCAN single point with force-theorem magnetic anisotropy, continued from the converged state, 2 runs (9 atoms, 375 k-points, spin-polarised): 10 min (3,000-point k-mesh for the non-self-consistent bands) and 18 min (10,125-point k-mesh for the non-self-consistent bands) on 4 vCPUs (Intel Xeon).", "Together these used 2.0 vCPU-hours."]}}